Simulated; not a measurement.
{"formula": "Fr3EuF6", "space_group": "R-3m", "property": "relaxed structure and formation energy", "method": {"name": "r²SCAN", "program": "dft", "known_error": "On oxides and halides in our tests, it missed measured formation enthalpies by 0.07 eV per atom and volumes by 1% on average."}, "notes": ["DFT took every step of the relaxation. No distortion of lower symmetry was looked for, except any that an order of spins or orbitals brings, so the crystal may be unstable against one.", "The values with spin–orbit coupling rest on a further run, with no atom moved and the spins started along c. All the others leave it out.", "The hull is built from a list of measured and predicted phases of these elements, in the same method. Most of those were relaxed by a learned potential and then loosely by DFT, which in a few left the potential's cell as it was.", "A label such as Fr1 counts that element's sites, in the structure's order.", "Nearly all the compounds of Fr from which the hull is built are copies of like elements' compounds, so a missing competing phase is likelier than usual.", "r²SCAN puts Eu's filled 4f levels too high, which narrows the gap of a compound of divalent Eu or closes it, and its volume can be 5% too small. It also binds trivalent Eu too weakly, by about 0.6 eV for each Eu atom beyond its usual error, in our test against measurement.", "Francium has no stable isotope, so this crystal is radioactive.", "Beside the open 4f shell of trivalent Ce, Eu or Yb, the gap in r²SCAN usually opens at the 4f levels, and was 4 to 8 times too narrow in our tests on five oxides.", "With spin–orbit coupling a gap in r²SCAN is usually too narrow, so it needn't be nearer the real one than the gap without.", "r²SCAN can choose the wrong magnetic order, or give one to a crystal that really has none."], "caution": "Some of these results are doubtful; see the notes after them.", "structure": {"cell": {"a": 6.838, "c": 20.18}, "sites": [["Fr", "3a", 0, 0, 0], ["Fr", "6c", 0, 0, 0.2207], ["Eu", "3b", 0, 0, 0.5], ["F", "18h", 0.1588, 0.8412, 0.5594]], "relaxed_in": "r²SCAN", "before_relaxation": {"source": "a guess, made by putting other elements into another crystal's structure, with its cell estimated from like compounds, by learned potentials and a fit to DFT's volumes", "space_group": "Fm-3m", "cell": {"a": 10.231}, "sites": [["Fr", "4a", 0, 0, 0], ["Fr", "8c", 0.25, 0.25, 0.25], ["Eu", "4b", 0.5, 0.5, 0.5], ["F", "24e", 0.2782, 0, 0]]}}, "values": {"formation_energy_eV_per_atom": -3.287, "energy_above_hull_meV_per_atom": 0, "band_gap_eV": 0.98, "gap_is_direct": false, "least_direct_gap_eV": 1.01, "density_g_per_cm3": 5.7, "volume_Å3_per_atom": 27.24, "magnetic_order": "ferromagnetic", "kind_of_order_is_decided_in_this_method": false, "net_moment_μB_per_formula_unit": 6.0, "formation_energy_with_spin_orbit_eV_per_atom": -3.295, "band_gap_with_spin_orbit_eV": 0.84, "dimensions_of_bonding": 3, "is_polar": false, "nearest_neighbours_Å": {"Eu–F": 2.23, "Fr–F": 2.99}, "neighbours": {"Fr1": "6 F at 2.99 Å", "Fr2": "9 F (3 at 3.08 and 6 at 3.42 Å)", "Eu": "6 F at 2.23 Å [EuF₆ octahedron, angles 86 to 94°]", "F": "1 Eu at 2.23 Å and 4 Fr (1 at 2.99, 1 at 3.08 and 2 at 3.42 Å)"}, "lowest_mixture_of_other_formulas": [{"formula": "FrF", "space_group": "Fm-3m", "share_of_atoms": 0.533, "formation_energy_eV_per_atom": -2.761, "structure_is_by_analogy": true}, {"formula": "FrEu3F10", "space_group": "Fm-3m", "share_of_atoms": 0.467, "formation_energy_eV_per_atom": -3.846, "structure_is_by_analogy": true}], "energy_above_that_mixture_meV_per_atom": -20}, "notes_on_the_results": {"notes": ["The lowest orders that were compared lie within 1 meV per magnetic atom of each other, so in this method the crystal would order only below about 10 K, if at all, unless other pairs of spins couple more strongly.", "The crystal's relaxation began in space group Fm-3m with 10 atoms in the primitive cell, and didn't keep that symmetry.", "The formation energy is relative to bcc Fr (a calculated form, as the solid has never been made), distorted bcc Eu (antiferromagnetic in r²SCAN) and F₂ molecules.", "Another structure of this formula, one built by analogy with a form of Cs₃CeF₆, in space group Fm-3m, lies 22 meV per atom above the crystal.", "Its Eu has a moment of about 6 μB, which marks it as trivalent, or nearly so. The real trivalent ion has no moment in its ground state, since its orbital moment, which is left out here, cancels its spin. r²SCAN also puts its one empty majority-spin 4f level at or just above the Fermi level, which closes any real gap or makes it far too narrow.", "The magnetic order is undecided, since the lowest states are too close to rank with confidence.", "The starting structure's symmetry leaves electrons in a partly filled degenerate level, so strains that split it were tried too, and led to this state.", "Spin–orbit coupling, which the search of orders leaves out, splits an f shell's levels by itself, so the real crystal may gain nothing by distorting.", "The band gap is indirect, from the zone-boundary point k = (0, 0.5, 1) to the zone-boundary point k = (0, 0, 1.5). Both edges of the gap belong to the majority spin. The least direct gap within one spin lies at a point near k = (0.18, 0.2, 1.49). Here k is in the reciprocal axes of the conventional cell."]}, "run_times": {"relaxation_and_ground_state": ["r²SCAN single point, 12 runs (spin-polarised): from 24 s (10 atoms, 4×4×4 k-mesh, light settings) to 83 s (20 atoms, 32 k-points, light settings) on 4 vCPUs (Intel Xeon), summing to 9.3 min.", "r²SCAN single point, 4 runs (20 atoms, spin-polarised): from 22 s (32 k-points, light settings) to 85 s (72 k-points) on 16 vCPUs (Intel Xeon), summing to 2.8 min.", "r²SCAN relaxation, 5 runs (spin-polarised): from 34 s (10 atoms, 108 k-points, 2 steps) to 3.6 min (10 atoms, 4×4×4 k-mesh, 23 steps) on 16 vCPUs (Intel Xeon), summing to 9.5 min.", "r²SCAN single point with band energies, 2 runs (10 atoms, 200 k-points, spin-polarised): 25 s (bands at 49 k-points) and 29 s (bands at 65 k-points) on 16 vCPUs (Intel Xeon).", "r²SCAN single point with band energies (10 atoms, 4×4×4 k-mesh, bands at 12 k-points, spin-polarised): 95 s on 4 vCPUs (Intel Xeon).", "r²SCAN+SOC single point with band energies, 2 runs (10 atoms, 4×4×4 k-mesh): 95 s (bands at 12 k-points) and 3.6 min (with a search for the band edges over many further k-points) on 16 vCPUs (Intel Xeon).", "Together these used 5.6 vCPU-hours."]}}